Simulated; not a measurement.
{"material": "amorphous SiO₂/largely crystalline HfO₂ with an oxide layer of 75% Sc and 25% Nb", "family": "dipole layers between amorphous silica and largely crystalline hafnia", "design": {"dopant": "Sc", "codopant": "Nb", "share": 25}, "added_cations_1e14_per_cm2": {"Nb": 1.81, "Sc": 5.44}, "method": "Learned potentials made this structure. NEP89 quenched the two films, and PET-MAD relaxed them, and then, with every mass set to 25 u, melted the middle of the stack at 5000 K, held it at 3200 K for 4.5 ps, cooled it to 1400 K in 9 ps and then to 100 K, and relaxed it. r²SCAN at 500 eV (PAW, Γ point, dipole correction) then relaxed it for up to 12 steps, towards 0.12 eV/Å. Atoms tagged 0 stayed where the potentials put them, and those tagged 2 moved as one body. The undoped stacks' and crystalline oxides' values were calculated beforehand in the DFT code, with the same PAW files. A threshold shift is the vacuum step of a blank, which is the same stack with a layer of HfO₂, less this stack's.", "check_against_measurements": "This method missed its check: for six elements, differences between mean shifts were 0.32 V off, where 0.25 was allowed and predicting no change gives 0.44. That supports a large change's direction, and not its size. The other quantities are unchecked. No measured shift was compared for Nb. Measured with Sc alone, in other stacks: −0.05 V for a whole film of its oxide, with fixed charge taken out (Adachi et al., ECS Transactions 11(4), 157, 2007).", "limits": "There is no silicon channel, gate metal or fixed charge, and the layer was put at the interface by hand. The potentials have no explicit long-range electrostatics. PET-MAD's energies favour large dipoles more than r²SCAN's do, so it probably exaggerates differences between layers. The slab's free faces can set its gap. The melt's height is fixed by an assumed volume for each oxide, which the added thickness mostly repeats.", "note": "This is one small glass. Its step scatters from glass to glass by 0.6 to 1.2 V, depending on the layer, so only the mean of many is a prediction. A state's shares are as the DFT code divides it among the atoms, and another division would give other shares.", "zero_of_the_shifts": "The blank only adds HfO₂ to HfO₂, which should shift nothing, yet its vacuum step lies 0.26 ± 0.05 V from that of the stack with no layer, for an unknown cause. So the zero of these shifts is unsure by about that much, and those from the blank were mostly more negative than the measured ones. This layer's mean shift is negative from the blank and positive from the stack with no layer, so the calculation doesn't show which way it moves a threshold.", "threshold_shift_of_all_cells_V": {"mean": -0.209, "standard_error": 0.058, "cells": 128, "mean_from_the_stack_with_no_layer": 0.055}, "r2SCAN": {"vacuum_step_hafnia_less_silica_eV": -0.894, "slab_gap_eV": 3.324, "highest_filled_state_shares": {"O": 0.95, "Si": 0.0, "Hf": 0.04, "Sc": 0.0, "Nb": 0.01}, "lowest_empty_state_shares": {"O": 0.33, "Si": 0.01, "Hf": 0.04, "Sc": 0.02, "Nb": 0.6}, "threshold_shift_V": -0.495, "largest_force_left_eV_per_angstrom": 0.086, "dopants": {"Nb": {"effective_coordination_number": 4.94, "oxygen_bond_angstrom": 1.955, "share_of_its_oxygens_on_Si": 0.18, "share_of_its_oxygens_on_Hf": 0.91}, "Sc": {"effective_coordination_number": 4.98, "oxygen_bond_angstrom": 2.071, "share_of_its_oxygens_on_Si": 0.34, "share_of_its_oxygens_on_Hf": 0.76}}, "Si_O_Si_bridges": 41, "oxygens_on_one_Si": 14, "O_O_bonds": 0}, "structure_from_the_learned_potentials": {"cell_angstrom": [10.5, 10.5, 29.0], "elements": "O O O Si O O Si Si O O O O O O Si O O Si Si O O O Si O O Si Si Si Si O O O Si Si O O O O O O O O O Si O Si O O O O O O Si Si Si O Si O Si O Si O O Si O Si Si O O O O O O O Hf O O O Hf O O O Hf O O O O Hf Hf Hf O Hf Hf Hf O Hf Hf O Hf O Hf Hf O O O Hf Hf O O O O O Hf O O O Hf O O O Hf Hf O Hf O Hf Hf O O O O O O O O O Hf O O O O O O O O O O Sc O Sc Nb Sc O O Nb O O O Sc Sc O O O Sc O O", "tags": "0010101110110011100001100000111101010111100011001100110001111111000011002121222112111212221121211121112122122111121222122221211111122211222212121111111111111111111111", "positions_angstrom": [[1.993, 1.491, 8.904], [4.124, 2.274, 7.507], [2.007, 1.929, 12.468], [9.264, 4.665, 5.983], [10.002, 8.31, 12.756], [5.684, 2.677, 5.476], [4.486, 10.334, 9.579], [6.912, 10.458, 11.413], [7.917, 0.626, 10.323], [8.797, 4.752, 7.538], [7.648, 9.227, 12.169], [0.866, 1.134, 16.647], [2.145, 7.383, 7.968], [10.11, 0.345, 8.66], [7.584, 5.292, 11.107], [0.48, 3.646, 16.669], [3.077, 3.704, 9.824], [0.971, 0.713, 7.897], [4.201, 2.12, 5.902], [4.209, 0.537, 5.54], [8.827, 8.846, 5.993], [9.41, 2.85, 18.286], [8.738, 10.226, 9.253], [0.707, 1.694, 6.614], [6.186, 9.282, 5.972], [2.077, 8.446, 6.735], [9.853, 7.606, 6.303], [4.667, 9.713, 6.36], [6.143, 2.049, 13.755], [1.36, 8.234, 19.898], [8.676, 4.208, 11.666], [7.142, 4.859, 9.551], [0.854, 7.152, 8.932], [9.591, 3.095, 10.921], [7.365, 2.613, 7.607], [3.265, 10.494, 14.411], [4.688, 10.034, 7.949], [5.713, 9.798, 10.53], [1.03, 8.765, 15.137], [1.087, 7.963, 10.312], [3.231, 9.396, 10.004], [10.065, 7.369, 7.929], [2.804, 2.816, 5.329], [7.881, 3.848, 8.524], [4.278, 1.357, 10.126], [0.711, 0.997, 12.322], [1.689, 9.894, 7.339], [1.978, 3.761, 7.606], [0.613, 3.547, 10.708], [8.331, 6.74, 11.253], [3.549, 8.567, 6.059], [7.71, 10.076, 7.996], [2.064, 9.045, 11.046], [1.755, 4.6, 10.404], [2.926, 2.761, 8.474], [8.186, 3.61, 5.31], [1.425, 3.113, 6.22], [9.122, 8.886, 10.103], [10.211, 2.233, 16.878], [8.934, 9.319, 14.978], [8.807, 8.254, 11.591], [9.849, 1.762, 11.818], [6.497, 1.103, 12.478], [10.3, 9.235, 14.125], [9.304, 6.249, 5.566], [7.235, 2.443, 5.984], [7.643, 9.903, 6.385], [7.726, 0.898, 5.694], [8.917, 2.974, 9.463], [6.22, 5.244, 11.935], [0.268, 4.088, 5.65], [0.856, 7.983, 5.751], [8.165, 4.814, 23.637], [9.081, 1.325, 20.134], [1.621, 3.061, 23.261], [0.89, 6.602, 17.855], [8.163, 1.314, 23.633], [0.149, 10.062, 21.876], [9.536, 8.311, 22.163], [4.753, 2.818, 13.317], [6.734, 8.309, 16.495], [0.147, 3.063, 21.874], [7.362, 6.352, 16.318], [6.261, 10.281, 17.881], [9.266, 4.934, 19.92], [2.872, 10.069, 21.678], [4.006, 8.491, 19.804], [1.621, 10.062, 23.264], [1.622, 6.56, 23.257], [6.872, 6.561, 23.265], [6.806, 4.56, 19.726], [2.54, 2.958, 19.61], [4.288, 8.314, 22.16], [2.488, 10.009, 19.512], [2.916, 8.314, 23.63], [5.277, 8.289, 18.119], [7.702, 6.494, 19.653], [6.667, 8.322, 19.611], [6.868, 3.061, 23.262], [3.622, 6.665, 17.896], [10.156, 4.907, 18.015], [10.29, 8.33, 18.43], [0.473, 1.313, 23.69], [3.611, 0.084, 17.748], [2.916, 4.811, 23.628], [9.535, 1.312, 22.162], [7.627, 10.145, 16.171], [5.724, 8.315, 23.69], [5.397, 3.061, 21.872], [6.574, 2.841, 17.893], [4.016, 1.246, 20.076], [5.909, 4.868, 16.059], [5.134, 1.383, 18.431], [2.874, 6.563, 21.674], [5.813, 9.338, 14.116], [5.4, 6.563, 21.875], [4.283, 1.311, 22.162], [0.474, 4.814, 23.687], [9.184, 8.29, 20.084], [8.123, 10.062, 21.679], [6.871, 10.062, 23.262], [9.533, 4.812, 22.163], [8.166, 8.312, 23.635], [5.824, 5.213, 13.87], [0.475, 8.309, 23.688], [2.476, 6.452, 19.531], [2.225, 10.331, 16.151], [3.896, 3.015, 18.092], [1.512, 9.207, 17.698], [1.516, 1.283, 19.519], [8.568, 4.741, 16.608], [8.122, 6.562, 21.679], [0.15, 6.561, 21.868], [5.723, 4.812, 23.687], [3.746, 8.507, 15.993], [1.428, 4.631, 19.321], [4.286, 4.812, 22.158], [5.722, 1.311, 23.688], [2.869, 3.057, 21.675], [2.914, 1.313, 23.638], [6.205, 6.426, 18.132], [8.119, 3.065, 21.678], [3.96, 4.896, 20.005], [5.402, 10.063, 21.869], [8.916, 9.771, 17.816], [1.017, 5.628, 9.426], [6.398, 1.287, 15.214], [2.184, 7.169, 16.353], [4.369, 6.719, 13.795], [7.811, 10.06, 19.612], [4.166, 8.847, 14.126], [5.219, 4.634, 18.326], [8.868, 6.799, 17.952], [7.051, 3.4, 14.029], [7.925, 2.806, 19.611], [0.271, 0.236, 13.691], [8.851, 1.675, 16.138], [1.111, 10.316, 11.281], [3.633, 2.499, 11.669], [2.472, 6.443, 13.149], [1.856, 6.049, 14.887], [6.652, 1.397, 19.883], [2.455, 5.077, 11.756], [7.41, 3.17, 16.031], [2.714, 8.426, 12.438], [7.279, 6.357, 14.359]]}, "structure_after_r2SCAN": {"cell_angstrom": [10.5, 10.5, 29.0], "elements": "O O O Si O O Si Si O O O O O O Si O O Si Si O O O Si O O Si Si Si Si O O O Si Si O O O O O O O O O Si O Si O O O O O O Si Si Si O Si O Si O Si O O Si O Si Si O O O O O O O Hf O O O Hf O O O Hf O O O O Hf Hf Hf O Hf Hf Hf O Hf Hf O Hf O Hf Hf O O O Hf Hf O O O O O Hf O O O Hf O O O Hf Hf O Hf O Hf Hf O O O O O O O O O Hf O O O O O O O O O O Sc O Sc Nb Sc O O Nb O O O Sc Sc O O O Sc O O", "tags": "0010101110110011100001100000111101010111100011001100110001111111000011002121222112111212221121211121112122122111121222122221211111122211222212121111111111111111111111", "positions_angstrom": [[1.993, 1.491, 8.904], [4.124, 2.274, 7.507], [1.849, 1.856, 12.506], [9.264, 4.665, 5.983], [9.765, 8.236, 12.664], [5.684, 2.677, 5.476], [4.398, 10.387, 9.537], [6.782, 10.505, 11.333], [7.859, 0.653, 10.301], [8.797, 4.752, 7.538], [7.478, 9.271, 12.116], [0.341, 1.06, 16.434], [2.145, 7.383, 7.968], [10.11, 0.345, 8.66], [7.408, 5.284, 11.043], [0.002, 3.55, 16.597], [3.026, 3.726, 9.807], [0.971, 0.713, 7.897], [4.201, 2.12, 5.902], [4.209, 0.537, 5.54], [8.827, 8.846, 5.993], [8.723, 2.808, 18.004], [8.714, 10.258, 9.247], [0.707, 1.694, 6.614], [6.186, 9.282, 5.972], [2.077, 8.446, 6.735], [9.853, 7.606, 6.303], [4.667, 9.713, 6.36], [5.875, 2.106, 13.599], [0.677, 8.218, 19.678], [8.59, 4.302, 11.624], [7.062, 4.844, 9.478], [0.854, 7.152, 8.932], [9.517, 3.156, 10.946], [7.365, 2.613, 7.607], [2.971, 10.413, 14.35], [4.688, 10.034, 7.949], [5.61, 9.815, 10.458], [0.671, 8.629, 14.962], [1.041, 7.958, 10.314], [3.093, 9.519, 9.97], [10.065, 7.369, 7.929], [2.804, 2.816, 5.329], [7.881, 3.848, 8.524], [4.217, 1.422, 10.061], [0.523, 0.984, 12.328], [1.689, 9.894, 7.339], [1.978, 3.761, 7.606], [0.566, 3.542, 10.717], [8.042, 6.776, 11.157], [3.549, 8.567, 6.059], [7.71, 10.076, 7.996], [1.932, 9.137, 11.005], [1.701, 4.596, 10.381], [2.926, 2.761, 8.474], [8.186, 3.61, 5.31], [1.425, 3.113, 6.22], [9.025, 8.889, 10.074], [9.683, 2.151, 16.693], [8.566, 9.276, 14.838], [8.578, 8.249, 11.511], [9.707, 1.837, 11.869], [6.267, 1.145, 12.353], [9.94, 9.174, 14.021], [9.304, 6.249, 5.566], [7.235, 2.443, 5.984], [7.643, 9.903, 6.385], [7.726, 0.898, 5.694], [8.897, 2.988, 9.474], [5.997, 5.151, 11.767], [0.268, 4.088, 5.65], [0.856, 7.983, 5.751], [7.428, 4.771, 23.385], [8.387, 1.301, 19.87], [0.884, 3.018, 23.009], [0.303, 6.56, 17.621], [7.426, 1.272, 23.38], [-0.587, 10.019, 21.623], [8.799, 8.268, 21.91], [4.509, 2.926, 13.18], [6.252, 8.246, 16.337], [-0.589, 3.02, 21.622], [6.853, 6.307, 16.104], [5.668, 10.274, 17.587], [8.56, 4.842, 19.673], [2.136, 10.026, 21.426], [3.317, 8.403, 19.529], [0.885, 10.019, 23.011], [0.885, 6.518, 23.004], [6.136, 6.519, 23.012], [6.098, 4.553, 19.499], [1.883, 2.913, 19.341], [3.551, 8.271, 21.907], [1.845, 9.974, 19.267], [2.179, 8.271, 23.377], [4.665, 8.242, 17.841], [7.038, 6.48, 19.403], [6.002, 8.3, 19.359], [6.132, 3.018, 23.009], [3.036, 6.507, 17.689], [9.573, 4.858, 17.839], [9.668, 8.296, 18.203], [-0.264, 1.27, 23.437], [3.024, 0.031, 17.524], [2.179, 4.768, 23.375], [8.799, 1.269, 21.91], [7.058, 10.077, 15.876], [4.988, 8.273, 23.437], [4.661, 3.018, 21.619], [5.971, 2.825, 17.676], [3.333, 1.209, 19.814], [5.433, 4.826, 15.784], [4.513, 1.359, 18.183], [2.138, 6.521, 21.421], [5.59, 9.406, 14.165], [4.664, 6.521, 21.623], [3.546, 1.268, 21.909], [-0.262, 4.772, 23.435], [8.506, 8.243, 19.833], [7.387, 10.019, 21.426], [6.134, 10.019, 23.009], [8.797, 4.77, 21.91], [7.429, 8.269, 23.383], [5.424, 5.169, 13.662], [-0.262, 8.266, 23.436], [1.827, 6.428, 19.306], [1.701, 10.282, 15.946], [3.27, 2.981, 17.845], [0.948, 9.137, 17.46], [0.85, 1.248, 19.211], [8.117, 4.742, 16.325], [7.386, 6.519, 21.427], [-0.587, 6.518, 21.615], [4.987, 4.769, 23.434], [3.372, 8.381, 15.891], [0.764, 4.604, 19.157], [3.55, 4.769, 21.905], [4.985, 1.268, 23.436], [2.132, 3.015, 21.422], [2.178, 1.271, 23.385], [5.598, 6.386, 17.862], [7.383, 3.023, 21.425], [3.273, 4.844, 19.773], [4.665, 10.02, 21.616], [8.323, 9.734, 17.598], [0.967, 5.627, 9.416], [5.939, 1.337, 15.046], [1.682, 7.088, 16.177], [4.038, 6.756, 13.639], [7.161, 10.028, 19.336], [3.935, 8.823, 14.091], [4.535, 4.646, 18.102], [8.284, 6.749, 17.753], [6.808, 3.414, 13.882], [7.24, 2.792, 19.357], [0.028, 0.165, 13.651], [8.378, 1.604, 15.872], [0.892, 10.341, 11.228], [3.406, 2.496, 11.597], [2.129, 6.524, 12.994], [1.506, 5.988, 14.667], [5.962, 1.372, 19.652], [2.398, 5.052, 11.741], [6.984, 3.136, 15.902], [2.559, 8.529, 12.391], [6.842, 6.363, 14.154]]}, "run_times": ["melt and quench of 2 cells with the learned potential PET-MAD, 64 runs (166 atoms): 2,977 to 4,756 s each on 4 vCPUs (AMD EPYC, Intel Xeon).", "r²SCAN relaxation, 128 runs (166 atoms): 106 to 1,069 s each on 16 vCPUs (AMD EPYC, Intel Xeon).", "HSE06 single point, 4 runs (166 atoms): 467 to 502 s each on 16 vCPUs (AMD EPYC)."]}